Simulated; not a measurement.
{"formula": "BaMnGaF7", "space_group": "C2/c", "property": "electric field gradients and quadrupole couplings", "method": {"name": "r²SCAN+U (U = 1.7 eV on Mn)", "program": "dft", "known_error": "In our tests on 74 crystals, none a known magnet or with a U, 83 quadrupole couplings lay typically 10% from the measured ones, but small ones can be far off, and in four salts with nearly degenerate d orbitals Fe's Mössbauer splittings were mostly 1.6 to 3 times too large."}, "notes": ["The gradients are for atoms at rest. Vzz is the tensor's principal value of largest size. A coupling is the size of eQVzz/h, for the isotope's tabulated quadrupole moment Q (Stone, IAEA, INDC(NDS)-0833, 2021). A site's number counts its element's sites in the structure's order.", "The gradients are those of the magnetic state, whose order, uneven filling of the orbitals or slight distortion can give a site a gradient or an asymmetry that the structure's symmetry forbids. Where it makes a site's atoms differ, the largest is given. An NQR line leaves out the hyperfine field of that order, which would split it.", "The remaining notes are on the crystal's structure and ground state.", "In our tests on five chlorides and bromides, the gap in r²SCAN with a U was up to 1.5 eV too narrow. We have tested no fluoride, whose gap may be several eV too narrow.", "r²SCAN+U can choose the wrong magnetic order, or give one to a crystal that really has none."], "caution": "Some of these results are doubtful; see the notes after them.", "structure": {"cell": {"a": 13.787, "b": 5.285, "c": 14.646, "beta": 91.2}, "sites": [["Ba", "8f", 0.1901, 0.4554, 0.1212], ["Mn", "4a", 0, 0, 0], ["Mn", "4e", 0, 0.9547, 0.25], ["Ga", "8f", 0.1192, 0.4955, 0.8744], ["F", "8f", 0.0059, 0.3892, 0.6586], ["F", "8f", 0.0572, 0.0847, 0.1286], ["F", "8f", 0.0815, 0.3312, 0.4807], ["F", "8f", 0.1201, 0.2209, 0.2976], ["F", "8f", 0.1291, 0.1989, 0.9527], ["F", "8f", 0.1643, 0.2855, 0.7777], ["F", "8f", 0.2483, 0.443, 0.4114]], "relaxed_in": "r²SCAN+U (U = 1.7 eV on Mn)", "starting_structure": "a measured one from the Crystallography Open Database"}, "values": {"sites": {"Ba": {"Vzz_1e21_V_per_m2": 4.02, "asymmetry": 0.34, "isotope": "137Ba", "quadrupole_coupling_size_MHz": 23.0, "highest_NQR_line_MHz": 11.7}, "Mn1": {"Vzz_1e21_V_per_m2": 3.93, "asymmetry": 0.93, "isotope": "55Mn", "quadrupole_coupling_size_MHz": 31.3, "highest_NQR_line_MHz": 8.39}, "Mn2": {"Vzz_1e21_V_per_m2": -5.86, "asymmetry": 0.8, "isotope": "55Mn", "quadrupole_coupling_size_MHz": 46.8, "highest_NQR_line_MHz": 12.8}, "Ga": {"Vzz_1e21_V_per_m2": -2.36, "asymmetry": 0.5, "Vzz_axis": "towards a neighbouring F", "isotope": "69Ga", "quadrupole_coupling_size_MHz": 9.77, "highest_NQR_line_MHz": 5.08}, "F1": {"Vzz_1e21_V_per_m2": 8.62, "asymmetry": 0.65}, "F2": {"Vzz_1e21_V_per_m2": 5.07, "asymmetry": 0.93}, "F3": {"Vzz_1e21_V_per_m2": 9.02, "asymmetry": 0.49}, "F4": {"Vzz_1e21_V_per_m2": 8.67, "asymmetry": 0.23}, "F5": {"Vzz_1e21_V_per_m2": 6.2, "asymmetry": 0.5}, "F6": {"Vzz_1e21_V_per_m2": 6.79, "asymmetry": 0.14}, "F7": {"Vzz_1e21_V_per_m2": 7.55, "asymmetry": 0.24}}}, "ground_state": {"method": "r²SCAN+U", "program": "dft", "energy_above_hull_meV_per_atom": 0, "magnetic_order": "ferrimagnetic"}, "notes_on_the_results": {"notes": ["By Löwdin's projections, Ga's p orbital along the axis of Vzz holds 0.39 electrons, and the two across it 0.38 each on average. These counts move charge from anions to cations, so they compare only between sites with like neighbours, and to about 0.03 electron. In our tests an imbalance of under 0.2 electron followed the gradient poorly.", "Where the asymmetry is near 1, Vzz's sign and axis say little.", "The remaining notes are on the crystal's structure and ground state.", "Its opposed Mn moments are equal, as in an antiferromagnet, and it counts as ferrimagnetic only because no symmetry relates their sites."]}, "run_times": {"this_property": ["r²SCAN+U single point with electric field gradients (40 atoms, 96 k-points, spin-polarised): 67 s on 16 vCPUs (AMD EPYC).", "r²SCAN+U single point (40 atoms, 96 k-points, spin-polarised): 91 s on 16 vCPUs (AMD EPYC).", "Together these used 42 vCPU-minutes."]}}